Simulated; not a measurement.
{"formula": "Sc2Pt3In5", "space_group": "Cmc2_1", "property": "electric field gradients and quadrupole couplings", "method": {"name": "r²SCAN", "program": "dft", "known_error": "These runs use's own PAW data, which differ from the ground state's."}, "notes": ["The gradients are for atoms at rest. Vzz is the tensor's principal value of largest size. A coupling is the size of eQVzz/h, for the isotope's tabulated quadrupole moment Q (Stone, IAEA, INDC(NDS)-0833, 2021). A site's number counts its element's sites in the structure's order.", "Spin–orbit coupling is left out, which can move the gradients at and beside Pt and In. In our tests it moved some heavy elements' by next to nothing, and Bi's in Bi₂Se₃ by over half."], "caution": "Some of these results are doubtful; see the notes after them.", "values": {"sites": {"Sc1": {"Vzz_1e21_V_per_m2": 1.57, "asymmetry": 0.02, "isotope": "45Sc", "quadrupole_coupling_size_MHz": 8.36, "highest_NQR_line_MHz": 1.79}, "Sc2": {"Vzz_1e21_V_per_m2": 4.26, "asymmetry": 0.23, "isotope": "45Sc", "quadrupole_coupling_size_MHz": 22.7, "highest_NQR_line_MHz": 4.84}, "Pt1": {"Vzz_1e21_V_per_m2": 22.1, "asymmetry": 0.37, "Vzz_axis": "at 84° to its shortest bond (to In)"}, "Pt2": {"Vzz_1e21_V_per_m2": -6.8, "asymmetry": 0.66, "Vzz_axis": "along a"}, "Pt3": {"Vzz_1e21_V_per_m2": -7.59, "asymmetry": 0.25, "Vzz_axis": "along b"}, "In1": {"Vzz_1e21_V_per_m2": 11.7, "asymmetry": 0.52, "isotope": "115In", "quadrupole_coupling_size_MHz": 218, "highest_NQR_line_MHz": 35.5}, "In2": {"Vzz_1e21_V_per_m2": 4.88, "asymmetry": 0.93, "isotope": "115In", "quadrupole_coupling_size_MHz": 91.0, "highest_NQR_line_MHz": 14.1}, "In3": {"Vzz_1e21_V_per_m2": 5.95, "asymmetry": 0.67, "isotope": "115In", "quadrupole_coupling_size_MHz": 111, "highest_NQR_line_MHz": 17.8}, "In4": {"Vzz_1e21_V_per_m2": -13.0, "asymmetry": 0.12, "isotope": "115In", "quadrupole_coupling_size_MHz": 242, "highest_NQR_line_MHz": 40.3}, "In5": {"Vzz_1e21_V_per_m2": -7.68, "asymmetry": 0.83, "isotope": "115In", "quadrupole_coupling_size_MHz": 143, "highest_NQR_line_MHz": 22.5}}}, "structure": {"cell": {"a": 4.34, "b": 26.329, "c": 7.179}, "sites": [["Sc", "4a", 0, 0.0256, 0], ["Sc", "4a", 0, 0.322, 0.139], ["Pt", "4a", 0, 0.1127, 0.7736], ["Pt", "4a", 0, 0.2726, 0.6373], ["Pt", "4a", 0, 0.4586, 0.7728], ["In", "4a", 0, 0.0951, 0.3886], ["In", "4a", 0, 0.2048, 0.3493], ["In", "4a", 0, 0.2073, 0.9257], ["In", "4a", 0, 0.3774, 0.5389], ["In", "4a", 0, 0.4456, 0.1622]], "relaxed_in": "r²SCAN", "starting_structure": "a guess, made by putting other elements into a known structure and scaling its cell"}, "ground_state": {"method": "r²SCAN", "program": "dft", "energy_above_hull_meV_per_atom": 72, "magnetic_order": "none"}, "notes_on_the_results": {"notes": ["At Pt2, a coarser mesh of k-points changes the gradient by 6%.", "By Löwdin's projections in the DFT code, Pt1's d orbitals hold 9.08 electrons, and dxy + dx²−y² − (dxz + dyz)/2 − dz² is −0.02, with z along the axis of Vzz; Pt2's d orbitals hold 9.09 electrons, and dxy + dx²−y² − (dxz + dyz)/2 − dz² is +0.01, with z along the axis of Vzz; Pt3's d orbitals hold 9.09 electrons, and dxy + dx²−y² − (dxz + dyz)/2 − dz² is −0.01, with z along the axis of Vzz. These counts move charge from anions to cations, so they compare only between sites with like neighbours, and to about 0.03 electron. A positive imbalance makes Vzz more positive, but uneven p orbitals, which aren't counted, often outweigh it.", "The gradient at Pt1, Pt2 and Pt3 is what is left of large parts that cancel.", "At Sc1, Sc2, In1, In2, In3, In4 and In5, a coarser mesh of k-points may change the gradient by up to a quarter, or by 0.04 × 10²¹ V/m² where it is small.", "We haven't compared a gradient at Pt1, Pt2 and Pt3 with measurement, so the known error doesn't cover it.", "Where the asymmetry is near 1, Vzz's sign and axis say little.", "The remaining notes are on the crystal's structure and ground state.", "The crystal's relaxation moved far from the starting structure."]}, "run_times": {"this_property": ["r²SCAN single point with electric field gradients (20 atoms, 450 k-points): 1.9 min on 16 vCPUs (Intel Xeon).", "r²SCAN single point with electric field gradients on a coarser k-mesh as a check (20 atoms, 288 k-points): 3.3 min on 4 vCPUs (Intel Xeon).", "r²SCAN single point (20 atoms, 288 k-points): 59 s on 16 vCPUs (Intel Xeon).", "Together these used 59 vCPU-minutes."]}}